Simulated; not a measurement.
{"formula": "C14H13N5OZn", "space_group": "P-1", "property": "spin–orbit splittings at the band edges", "method": {"name": "r²SCAN with spin–orbit coupling", "program": "dft", "known_error": "In our tests on 11 semiconductors with no atom heavier than tellurium, r²SCAN's split-off energies were typically 5% under the measured ones (in Carrier and Wei, arXiv:cond-mat/0403409), while its gaps are usually too narrow, and its spin splittings have had only one test against measurement (Sakano et al., arXiv:1205.3005)."}, "notes": ["The bands, and so the gap, were made self-consistent with spin–orbit coupling, with no atom moved.", "The crystal has an inversion, which with time reversal keeps every level twofold, so no band's spins are split.", "Coordinates of k are in the reciprocal axes of the conventional cell.", "The remaining notes are on the crystal's structure and ground state.", "r²SCAN makes azides too stable beside N₂. So an azide can seem stable though the real one would release energy by giving off N₂.", "The gap in r²SCAN+rVV10 is typically 20 to 30% too narrow, by our tests."], "structure": {"cell": {"a": 6.044, "b": 10.413, "c": 11.253, "alpha": 67.3, "beta": 87.41, "gamma": 79.67}, "sites": [["Zn", "2i", 0.2431, 0.0493, 0.0248], ["C", "2i", 0.0164, 0.9541, 0.7317], ["C", "2i", 0.0538, 0.3045, 0.2496], ["C", "2i", 0.0652, 0.773, 0.6476], ["C", "2i", 0.1022, 0.9043, 0.6385], ["C", "2i", 0.1331, 0.2477, 0.1589], ["C", "2i", 0.2738, 0.3252, 0.049], ["C", "2i", 0.3038, 0.3358, 0.8368], ["C", "2i", 0.307, 0.3853, 0.6077], ["C", "2i", 0.3401, 0.2843, 0.7344], ["C", "2i", 0.3462, 0.3489, 0.502], ["C", "2i", 0.4171, 0.1389, 0.7567], ["C", "2i", 0.4281, 0.2072, 0.5234], ["C", "2i", 0.4662, 0.1054, 0.6471], ["C", "2i", 0.4946, 0.679, 0.8977], ["O", "2i", 0.4421, 0.0379, 0.8726], ["N", "2i", 0.0946, 0.8701, 0.0876], ["N", "2i", 0.0986, 0.1207, 0.1692], ["N", "2i", 0.1592, 0.7454, 0.1348], ["N", "2i", 0.2109, 0.6239, 0.1796], ["N", "2i", 0.3012, 0.2578, 0.9569], ["H", "2i", 0.0388, 0.056, 0.7293], ["H", "2i", 0.0884, 0.407, 0.2389], ["H", "2i", 0.1278, 0.7325, 0.5746], ["H", "2i", 0.1941, 0.9682, 0.56], ["H", "2i", 0.1894, 0.4361, 0.0034], ["H", "2i", 0.2489, 0.4951, 0.5938], ["H", "2i", 0.2793, 0.4511, 0.8064], ["H", "2i", 0.3171, 0.4289, 0.4053], ["H", "2i", 0.3934, 0.6215, 0.9763], ["H", "2i", 0.4094, 0.7886, 0.8537], ["H", "2i", 0.4611, 0.1766, 0.4415], ["H", "2i", 0.4712, 1.0046, 0.3367], ["H", "2i", 0.4869, 0.3692, 0.1737]], "relaxed_in": "r²SCAN+rVV10", "starting_structure": "a measured one from the Crystallography Open Database"}, "values": {"r²SCAN_gap_without_the_coupling_eV": 2.61, "r²SCAN_gap_with_the_coupling_eV": 2.61, "valence_top_at": "near k = (0.17, −0.04, 0.25)", "conduction_bottom_at": "zone-boundary point k = (0, 0.5, 0)", "valence_spin_splitting_meV": 0, "valence_spin_splitting_coefficient_α_eV_Å": 0, "conduction_spin_splitting_meV": 0, "conduction_spin_splitting_coefficient_α_eV_Å": 0}, "ground_state": {"method": "r²SCAN+rVV10", "program": "dft", "energy_above_hull_meV_per_atom": 234, "magnetic_order": "none"}, "notes_on_the_results": {"notes": ["Without the coupling, neither edge is a threefold level that lies clear of the other bands, so no split-off energy is given.", "The remaining notes are on the crystal's structure and ground state.", "Its volume ends 5% smaller than in the measured structure from which it began. The calculation leaves out thermal and zero-point expansion."]}, "run_times": {"this_property": ["r²SCAN single point, 2 runs (68 atoms): 10 s (16 k-points) and 28 s (60 k-points) on 16 vCPUs (AMD EPYC).", "r²SCAN single point with band energies, 3 runs (68 atoms, 16 k-points): from 15 s (bands at 15 k-points) to 33 s (bands at 82 k-points) on 16 vCPUs (AMD EPYC), summing to 65 s.", "r²SCAN+SOC single point with band energies (68 atoms, 16 k-points, with a search for the band edges over many further k-points): 37 s on 16 vCPUs (AMD EPYC).", "Together these used 37 vCPU-minutes."]}}